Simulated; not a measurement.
{"formula": "In2O3", "space_group": "Ia-3", "property": "point defect", "of": {"defect": "interstitial Li"}, "method": {"name": "r²SCAN supercell at one k-point, searched from several starting structures in PBEsol, corrected for its size, and set against HSE06's band edges, with the energies of the states that are stable or nearly so from a larger supercell of 160 atoms", "program": "VASP 6.6.1, with our DFT code for the band edges and the permittivity, and pydefect 0.10.1 for the correction", "known_error": "This sort of defect wasn't checked systematically, but donors' levels deeper than 0.1 eV were 0.4 eV from measured ones on average, and anion vacancies' 0.6 eV; formation energies were 0.5 eV off for Schottky and Frenkel pairs, nearly all in halides, and a like calculation of neutral oxygen vacancies was 0.8 eV off; those tests had no larger supercell."}, "notes": ["Charges from +1 to −1 were calculated, in a supercell of 80 atoms whose images lie 10.2 Å apart. There, at one mean-value k-point, away from Γ, VASP relaxed seven defect structures with PBEsol, and then, with r²SCAN, the best at each charge that the defect held. A relaxation stops, often at its first step in the second functional, once it is predicted to gain under 4 meV more in the first or 8 meV in the second, and that gain is counted. One that runs out of steps may have up to 50 meV left. The size correction (after Kumagai and Oba) uses a static permittivity of 10.5.", "Only its likeliest places were calculated, so a lower one may have been missed. Only the nearest neighbours are listed, so longer bonds may be left out. HSE06 often makes so wide a gap too narrow, by a few tenths of an eV or, in the widest, by over 2 eV, so levels may lie further from one edge or both than is given, and one just inside the true gap may be missed. The edges' error also passes into the formation energies of charged states, and of those with a shallow or localised carrier.", "The remaining notes are on the crystal's structure and ground state.", "The gap of an oxide of Zn, Cd, In or tetravalent Sn in r²SCAN is often half the real one."], "values": {"host_band_gap_eV": 2.6, "stable_charges": [1, 0], "transition_levels": [{"charges": "+1/0", "above_valence_band_eV": 2.57, "below_conduction_band_eV": 0.03, "kind": "shallow donor"}], "formation_energy_with_fermi_level_at_valence_band_top_eV": {"+1": -2.06, "0": 0.51}, "formation_energy_with_fermi_level_in_mid_gap_eV": -0.76, "growth_for_these_energies": {"favours_the_defect": "most", "chemical_potentials_from_elements_at_0_K_eV": {"Li": -1.64}, "in_equilibrium_with": ["solid InO from Alexandria", "solid LiInO₂ from the Materials Project"]}}, "structure": {"cell": {"a": 10.158}, "sites": [["In", "8a", 0, 0, 0], ["In", "24d", 0.2839, 0, 0.25], ["O", "48e", 0.0954, 0.1402, 0.6321]], "relaxed_in": "r²SCAN", "starting_structure": "a measured one from the Crystallography Open Database"}, "ground_state": {"method": "r²SCAN", "program": "our DFT code", "energy_above_hull_meV_per_atom": 0, "magnetic_order": "none"}, "notes_on_the_results": {"notes": ["Aligned by the mean electrostatic potential, HSE06's valence-band top lies 0.72 eV below r²SCAN's, and its conduction-band bottom 0.21 eV above r²SCAN's, whose gap is 1.66 eV with the supercell's settings. Unless it is said below, a deep level stays put while those edges move, so its depth changes by that edge's shift.", "With r²SCAN, VASP also relaxed the states that are stable or nearly so in a larger supercell, of 160 atoms whose images lie 14.4 Å apart, and corrected them likewise. That changed their energies by 0.00 eV at +1. The results include those changes, while the structures and any other state's energy are the first cell's. Counting from the valence-band top, the first cell alone gave (+1/0) shallow, about 0.026 eV from the conduction-band bottom by a hydrogen-like model.", "The level (+1/0) is shallow: no deeper state of its electron was found by a search that began in PBEsol, and a hydrogen-like model with a calculated band mass of 0.21 free-electron masses binds it by roughly 0.026 eV.", "At a charge of +1, it has 4 O at 1.82 to 2.07 Å.", "From its element at 0 K, whatever else that would form, it costs 1.64 eV less.", "O₂ is taken as no richer than at 1000 K and 1 bar, and all else is at 0 K. With the Fermi level less than 2.06 eV above the valence-band top its energy is below zero, so it would form until it had pushed the Fermi level back."]}, "run_times": {"this_property": ["Our DFT code, r²SCAN single point (40 atoms, 3×3×3 k-mesh): 7 s on 4 vCPUs (AMD EPYC).", "Our DFT code, HSE06 single point with band energies (40 atoms, 3×3×3 k-mesh, bands at 4 k-points): 1.7 min on 32 vCPUs (AMD EPYC).", "Our DFT code, r²SCAN single point with band energies (40 atoms, 32 k-points, bands at 4 k-points): 18 s on 4 vCPUs (AMD EPYC).", "Our DFT code, r²SCAN DFPT Γ-point phonons, permittivity and Born charges with their ground state (40 atoms, 3×3×3 k-mesh, 3×3×3 k-mesh for the density and further k-points of its own for the field's response): 2.6 min on 16 vCPUs (AMD EPYC).", "pydefect, finite-size charge corrections, 8 runs: 2 s each on 4 vCPUs, summing to 16 s.", "Its runs, timed or not, include those on the perfect crystal, and any on an element, but not those behind its hull of competing phases."]}}